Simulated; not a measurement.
{"formula": "CsGeI3", "space_group": "R3m", "property": "phonon spectrum", "method": {"name": "harmonic phonons by finite displacements in r²SCAN+rVV10", "program": "Our DFT code for the forces and phonopy 4.13 for the interpolation, with our own scripts for the force constants and sums", "known_error": "In our tests of r²SCAN, 11 of 136 crystals with a measured structure had an imaginary mode, and in 7 crystals whose lowest mode was at 20i to 73i cm⁻¹, VASP's lay within 9 cm⁻¹ of it."}, "notes": ["The force constants are from frozen waves at 4 distinct wavevectors, on a superlattice that is at least 11 Å across.", "The LO–TO splitting is from Born charges and ε∞ found by perturbation theory in our DFT code with r²SCAN.", "The optical frequencies at Γ are without the shift of the longitudinal modes.", "The zone's boundary is listed only where a wave doubles the cell.", "The dispersion's lines are in the reciprocal axes of the conventional cell, and run from Γ up to the wave that doubles the primitive cell. A point with * is interpolated, which is least sure for the lowest branches, and can make a real mode imaginary. At ζ = 0 the longitudinal modes have their shift for that direction.", "A negative frequency is an imaginary one.", "Wavevectors q are in the reciprocal axes of the conventional cell.", "The values leave out spin–orbit coupling."], "caution": "Some of these results are doubtful; see the notes after them.", "values": {"has_imaginary_modes": true, "most_imaginary_frequency_cm-1": -8, "most_imaginary_at": "q = (0, 0, 3/2)", "highest_frequency_cm-1": 171, "optical_frequencies_at_gamma_cm-1": [32, 38, 38, 41, 45, 45, 63, 63, 71, 110, 110, 134], "highest_longitudinal_frequency_at_gamma_cm-1": 169, "frequencies_at_zone_boundary_cm-1": {"q = (0, 0, 3/2)": [-8, -8, 14, 30, 35, 35, 63, 64, 64, 81, 81, 102, 168, 171, 171], "q = (0, 1/2, 1)": [7, 30, 34, 36, 40, 43, 46, 53, 59, 64, 81, 96, 119, 168, 169], "q = (1/2, 0, 1/2)": [28, 28, 30, 31, 41, 42, 45, 52, 53, 61, 66, 89, 112, 125, 169]}, "dispersion_cm-1": {"(ζ, 0, 0)": {"ζ = 0": [0, 0, 0, 32, 38, 40, 41, 45, 45, 63, 65, 71, 110, 134, 165], "ζ = 3/8*": [22, 23, 34, 34, 35, 41, 42, 50, 52, 62, 66, 76, 120, 136, 161], "ζ = 3/4*": [22, 23, 29, 32, 35, 38, 53, 60, 60, 69, 74, 91, 146, 154, 168], "ζ = 9/8*": [15, 21, 26, 31, 35, 36, 56, 59, 61, 72, 78, 94, 150, 163, 168], "ζ = 3/2": [7, 30, 34, 36, 40, 43, 46, 53, 59, 64, 81, 96, 119, 168, 169]}, "(ζ, ζ, 0)": {"ζ = 0": [0, 0, 0, 32, 38, 40, 41, 45, 45, 63, 65, 71, 110, 134, 165], "ζ = 1/6*": [17, 21, 27, 34, 38, 40, 42, 47, 50, 63, 66, 74, 115, 135, 162], "ζ = 1/4*": [23, 26, 34, 36, 39, 40, 41, 49, 55, 63, 66, 79, 118, 141, 161], "ζ = 1/3*": [22, 29, 34, 37, 39, 40, 45, 51, 61, 62, 71, 87, 119, 152, 164], "ζ = 1/2": [7, 30, 34, 36, 40, 43, 46, 53, 59, 64, 81, 96, 119, 168, 169]}, "(0, 0, ζ)": {"ζ = 0": [0, 0, 0, 37, 38, 38, 41, 45, 45, 63, 63, 72, 110, 110, 169], "ζ = 3/8*": [15, 15, 25, 38, 38, 38, 39, 47, 47, 65, 65, 76, 122, 122, 168], "ζ = 3/4*": [21, 21, 31, 31, 36, 36, 51, 55, 55, 70, 70, 86, 145, 145, 167], "ζ = 9/8*": [13, 13, 21, 30, 35, 35, 60, 62, 62, 78, 78, 97, 164, 164, 168], "ζ = 3/2": [-8, -8, 14, 30, 35, 35, 63, 64, 64, 81, 81, 102, 168, 171, 171]}}, "density_of_states": {"bin_width_cm-1": 10, "percent_of_modes": [1, 3, 11, 22, 10, 10, 13, 5, 3, 2, 0, 2, 3, 3, 2, 2, 8, 0], "percent_imaginary": 0.1}, "mean_frequency_cm-1": null, "zero_point_energy_meV_per_atom": null, "vibrational_entropy_J_per_K_mol_atoms": null, "isochoric_heat_capacity_J_per_K_mol_atoms": null}, "structure": {"cell": {"a": 8.323, "c": 10.508}, "sites": [["Cs", "3a", 0, 0, 0], ["Ge", "3a", 0, 0, 0.4681], ["I", "9b", 0.1657, 0.8343, 0.3367]], "relaxed_in": "r²SCAN+rVV10", "starting_structure": "a measured one from the Crystallography Open Database"}, "ground_state": {"method": "r²SCAN+rVV10", "program": "our DFT code", "energy_above_hull_meV_per_atom": 0, "magnetic_order": "none"}, "notes_on_the_results": {"notes": ["There are imaginary modes at 1 of the 4 wavevectors that were calculated. The lowest calculated mode is 8i cm⁻¹ at q = (0, 0, 3/2). It has 98% of its kinetic energy on I. I moves furthest. So the crystal would probably distort at 0 K, unless zero-point motion prevents it. Heat can make such a structure stable, which harmonic phonons can't show.", "The sums over the modes don't count as values, since they need every mode to be real. With every imaginary mode taken as a real one of the same size, the sums over the zone give a mean frequency of 67 cm⁻¹, a zero-point energy of 12.5 meV per atom, and at 298 K an entropy of 58.3 and a heat capacity of 24.6 J/(K·mol of atoms). The lowest gap in the spectrum runs from 102 to 110 cm⁻¹.", "The remaining notes are on the crystal's structure and ground state.", "At its size, the gap in r²SCAN+rVV10 is typically 20 to 40% too narrow, by our tests, and can be under half the real one."]}, "run_times": {"this_property": ["Our DFT code, r²SCAN+rVV10 single point (5 atoms, 256 k-points): 18 s on 4 vCPUs (AMD EPYC).", "Our DFT code, r²SCAN+rVV10 single point, 30 runs: from 11 s (5 atoms, 256 k-points) to 23 s (10 atoms, 128 k-points) on 16 vCPUs (AMD EPYC), summing to 9.0 min.", "Our DFT code, r²SCAN DFPT permittivity and Born charges with their ground state (5 atoms, 108 k-points, 256-point k-mesh for the density and further k-points of its own for the field's response): 2.4 min on 4 vCPUs (AMD EPYC).", "phonopy, phonon spectrum and thermal properties from given force constants (5 atoms): 1 s on 4 vCPUs (Intel Xeon).", "phonopy, phonon density of states from given force constants (5 atoms): 1 s on 4 vCPUs (Intel Xeon).", "phonopy, phonon dispersion from given force constants (5 atoms): 1 s on 4 vCPUs (Intel Xeon).", "Together these used 2.6 vCPU-hours."]}}